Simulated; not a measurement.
{"formula": "BaSr3Ti4O12", "space_group": "I4mm", "property": "point defect", "of": {"defect": "O vacancy", "site": ["O", "8c", 0.2472, 0.2472, 0.5089]}, "method": {"name": "DD-RSH-CAM supercell at one k-point, with the atoms relaxed from where r²SCAN left them after a search in PBEsol, and corrected for its size", "program": "Our DFT code for the hybrid's energies, with VASP 6.6.1 for the search and the defect's orbitals, our DFT code for the band gap and the permittivities, and pydefect 0.10.1 for the correction", "known_error": "Seven anion vacancies' levels were 0.2 eV from measured ones on average; those tests had no relaxation in the hybrid. Those checks against measurement, and any on this hybrid's levels in the notes, took its energies from VASP, and weren't repeated with our DFT code's, which are used here."}, "notes": ["An element's sites are numbered in the order in which the structure lists them.", "The remaining notes are on the crystal's structure and ground state.", "The gap in r²SCAN is typically 20 to 30% too narrow, by our tests."], "caution": "Some of these results are doubtful; see the notes after them.", "structure": {"cell": {"a": 7.844, "c": 7.927}, "sites": [["Ba", "2a", 0, 0, 0.0004], ["Sr", "2a", 0, 0, 0.4955], ["Sr", "4b", 0, 0.5, 0.4962], ["Ti", "8c", 0.2497, 0.2497, 0.744], ["O", "8c", 0.2472, 0.2472, 0.5089], ["O", "8d", 0.2512, 0, 0.2589], ["O", "8d", 0.2527, 0, 0.7565]], "relaxed_in": "r²SCAN", "starting_structure": "an ordered model of a disordered alloy, made by putting other elements into a structure from the Materials Project or the Crystallography Open Database and relaxing it with the learned potential PET-OMat"}, "values": {"host_band_gap_eV": 4.46, "stable_charges": [2, 1, 0], "further_charges_may_be_stable": true, "transition_levels": [{"charges": "+2/+1", "above_valence_band_eV": 3.99, "below_conduction_band_eV": 0.48}, {"charges": "+1/0", "above_valence_band_eV": null, "below_conduction_band_eV": null}], "capture_of_a_carrier": {"charge_before": 1, "captures": "hole", "zero_phonon_line_eV": 3.99, "relaxation_energy_eV": 0.91, "mean_phonon_energy_meV": 94, "huang_rhys_factor": null, "classical_barrier_to_nonradiative_capture_eV": null, "emission_peak_if_radiative_eV": 3.07, "emission_width_at_300_K_eV": 0.71}}, "ground_state": {"method": "r²SCAN", "program": "our DFT code", "energy_above_hull_meV_per_atom": 5, "magnetic_order": "none"}, "notes_on_the_results": {"notes": ["By its imaginary polar vibration the perfect crystal would distort at 0 K, and these numbers are for the undistorted form.", "Charges from +2 to 0 were calculated, in a supercell of 80 atoms whose images lie 11.1 Å apart. There, at one mean-value k-point, away from Γ, VASP relaxed 18 defect structures with PBEsol, and then, with r²SCAN, the best at each charge that the defect held. A relaxation stops, often at its first step in the second functional, once it is predicted to gain under 4 meV more in the first or 8 meV in the second, and that gain is counted. One that runs out of steps may have up to 50 meV left. The size correction (after Kumagai and Oba) uses a static permittivity taken as 54 to over 200 by axis. In our DFT code's perturbation theory with r²SCAN a polar vibration is imaginary, at 67i cm⁻¹, so the crystal has no static permittivity of its own, and that vibration is taken as real and very soft. Each of three sites of O had its own search through the charges. The numbers here are for the site O1, on which the defect costs least in r²SCAN, to within 0.1 eV, in mid-gap.", "VASP then relaxed the perfect cell and two of the defect's structures in DD-RSH-CAM, on the same lattice. The perfect cell's atoms moved by up to 0.03 Å, which gained 0.14 eV, and the defect's structures were given the same moves beforehand. The valence-band top is the perfect cell's highest level, moved by r²SCAN's step from its k-point to the true top. The gap of 4.46 eV is DD-RSH-CAM's by our DFT code on r²SCAN's structure, plus the 0.15 eV by which relaxing widened it at the cell's k-point. DD-RSH-CAM's share of exact exchange falls from 100% at short range to 18% at long range, which is the inverse of the crystal's electronic permittivity, and is half way between at 0.3 Å. Where a band edge is made of d levels whose shell isn't full, DD-RSH-CAM's gap can be far too wide: by 1 to 3 eV in the monoxides from MnO to NiO (Liu et al., 2020, J. Phys.: Condens. Matter 32, 015502). In our tests it is 0.7 eV too wide in TiO₂, whose shell is empty, and in LiCoO₂, whose cobalt has no moment, it is 6.5 eV where HSE06 gives 4.2. Our DFT code then relaxed each of VASP's DD-RSH-CAM supercells further, with its own PAW files, starting from VASP's spins, and sought no other spin. The hybrid's structures, energies and forces, the potentials for its size corrections and the perfect cell's moves, gain and levels are all our DFT code's. VASP's runs give only the shapes and heights of the defect's orbitals, which decide whether a state counts, and the atoms' shares of the spin.", "With r²SCAN, VASP also ran the states that are stable or nearly so in a larger supercell, of 160 atoms whose images lie 13.6 Å apart, but at a charge of +1, a carrier that was held in the first cell didn't stay localised there. So they all keep the first cell's energies, of which that state's is less sure than usual.", "As the Fermi level rises through the gap, the defect's charge goes from +2 to +1, then 0. (+2/+1) lies 3.99 eV above the valence-band top and 0.48 eV below the conduction-band bottom. (+1/0) isn't settled: at a charge of 0, a further electron may well be held like the one before it, but this method can't show by how much. It isn't known whether the defect can turn negative.", "Counting from the valence-band top, the study from r²SCAN's energies, in HSE06's gap of 3.3 eV, has (+2/+1) at 3.18 eV; (+1/0) not settled. That puts (+2/+1) 0.17 eV below HSE06's conduction-band bottom. That study's energy at a charge of +1 isn't plain r²SCAN's, whose self-interaction tends to spread a carrier. The trapped electron's energy is taken from its orbital, as calculated in the same structure without that carrier. Not all of that study's levels are settled.", "At a charge of +2, its 2 nearest Ti (at first 1.81 to 2.15 Å away) move about 0.25 Å outwards. At a charge of +1, with one unpaired electron and 90% of the atoms' spin on one Ti, its 2 nearest Ti (at first 1.81 to 2.15 Å away) move by 0.1 to 0.3 Å outwards.", "At a charge of +1 the defect can capture a hole from the valence-band top, which frees 3.99 eV. The atoms then move, and give 0.91 eV to phonons, so the emission peaks at 3.07 eV. Of that relaxation, 0.21 eV is the correction for the cell's size, mostly for the ions' polarisation beyond it. The motion and its forces are only those within the cell. By the forces that set off that motion, the phonons' mean energy is 94 meV. That makes the band 0.69 eV wide at half its height in the cold, and 0.71 eV at 300 K. The classical barrier to capture and the Huang–Rhys factor are too sensitive to the small forces that were left on the initial structure to be given. Any error in DD-RSH-CAM's gap passes into these energies. Stiff modes rule the phonons' mean energy, so a Huang–Rhys factor made from it would be a lower bound. This hybrid's light wasn't checked against measurement.", "The levels on the other sites are only for information, and are from r²SCAN's energies, counted from HSE06's valence-band top. On O2 it costs 0.02 eV more in mid-gap, and has (+2/+1) at 3.23 eV; (+1/0) not settled. On O3 it costs 0.07 eV more in mid-gap, and has (+2/+1) at 3.24 eV; (+1/0) not settled. So a lower state on another site may have been missed.", "Another form of this crystal is 1 meV per atom lower, so this one may be unstable to a distortion that this supercell can't hold."]}, "run_times": {"this_property": ["Our DFT code, r²SCAN DFPT permittivity and Born charges with their ground state (20 atoms, 4×4×4 k-mesh, further k-points of its own for the field's response): 15 s on 16 vCPUs (AMD EPYC).", "Our DFT code, RPA@r²SCAN dielectric matrix at one q-point with its ground state (20 atoms, 2 k-points, 1,017 empty bands, 150 eV screening cutoff): 21 s on 16 vCPUs (AMD EPYC).", "Our DFT code, DD-RSH-CAM single point (20 atoms, 32 k-points): 46 s on 16 vCPUs (AMD EPYC).", "Our DFT code, r²SCAN single point, 2 runs (20 atoms): 15 s (32 k-points) and 28 s (192 k-points) on 4 vCPUs (AMD EPYC).", "Our DFT code, HSE06 single point (20 atoms, 32 k-points): 29 s on 16 vCPUs (AMD EPYC).", "Our DFT code, r²SCAN single point with band energies (20 atoms, 5×5×5 k-mesh, bands at 4 k-points): 25 s on 4 vCPUs (AMD EPYC).", "Our DFT code, r²SCAN DFPT Γ-point phonons, permittivity and Born charges with their ground state (20 atoms, 4×4×4 k-mesh, further k-points of its own for the field's response): 5 s on one H100 GPU.", "pydefect, finite-size charge corrections, 28 runs: 2 to 3 s each on 4 vCPUs, summing to 67 s.", "pydefect, finite-size charge corrections, 3 runs: 3 s each on 16 vCPUs (AMD EPYC), summing to 9 s.", "Our DFT code, DD-RSH-CAM single point of a supercell, 2 runs (1 k-point): 2.2 min (80 atoms) and 4.4 min (79 atoms) on 16 vCPUs (Intel Xeon).", "Our DFT code, DD-RSH-CAM further relaxation of a supercell's atoms, 3 runs (1 k-point): from 4.6 min (80 atoms, 5 steps) to 26 min (79 atoms, spin-polarised, 7 steps) on 16 vCPUs (Intel Xeon), summing to 39 min.", "Its runs, timed or not, include those on the perfect crystal, and the semilocal search for the defect's structures."]}}